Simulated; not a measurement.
{"formula": "SrU2S6", "space_group": "P-31m", "property": "electric field gradients and quadrupole couplings", "method": {"name": "r²SCAN+rVV10", "program": "dft", "known_error": "In our tests on 74 crystals, none a known magnet or with a U, 83 quadrupole couplings lay typically 10% from the measured ones, but small ones can be far off, and in four salts with nearly degenerate d orbitals Fe's Mössbauer splittings were mostly 1.6 to 3 times too large."}, "notes": ["The gradients are for atoms at rest. Vzz is the tensor's principal value of largest size. A coupling is the size of eQVzz/h, for the isotope's tabulated quadrupole moment Q (Stone, IAEA, INDC(NDS)-0833, 2021).", "Spin–orbit coupling is left out, which can move the gradients at and beside U. In our tests it moved some heavy elements' by next to nothing, and Bi's in Bi₂Se₃ by over half.", "The gradients are those of the magnetic state, whose order, uneven filling of the orbitals or slight distortion can give a site a gradient or an asymmetry that the structure's symmetry forbids. Where it makes a site's atoms differ, the largest is given. An NQR line leaves out the hyperfine field of that order, which would split it.", "The remaining notes are on the crystal's structure and ground state.", "A partly filled 5f shell has several states in r²SCAN, and a calculation can end in one that is up to 0.1 eV per atom above the lowest, with another gap and another ranking of the magnetic orders.", "The ground state's moments on uranium are the spins alone, without the orbital moments that spin–orbit coupling brings. The real moments on uranium, and their order, may be quite different, or they may vanish.", "r²SCAN puts the filled 5f levels of uranium too high and the empty ones too low, so the real gap may be much wider than r²SCAN's.", "With spin–orbit coupling a gap in r²SCAN+rVV10 is usually too narrow, so it needn't be nearer the real one than the gap without.", "r²SCAN+rVV10 can choose the wrong magnetic order, or give one to a crystal that really has none."], "values": {"sites": {"Sr": {"Vzz_1e21_V_per_m2": 0.89, "asymmetry": 0.0, "isotope": "87Sr", "quadrupole_coupling_size_MHz": 6.54, "highest_NQR_line_MHz": 1.09}, "U": {"Vzz_1e21_V_per_m2": null}, "S": {"Vzz_1e21_V_per_m2": -0.43, "asymmetry": 0.28, "Vzz_axis": "at right angles to c", "isotope": "33S", "quadrupole_coupling_size_MHz": 0.729, "highest_NQR_line_MHz": 0.369}}}, "structure": {"cell": {"a": 6.888, "c": 6.111}, "sites": [["Sr", "1a", 0, 0, 0], ["U", "2d", "1/3", "2/3", 0.5], ["S", "6k", 0.3695, 0, 0.2645]], "relaxed_in": "r²SCAN+rVV10", "starting_structure": "a calculated one from the Alexandria database"}, "ground_state": {"method": "r²SCAN+rVV10", "program": "dft", "energy_above_hull_meV_per_atom": 72, "magnetic_order": "antiferromagnetic"}, "notes_on_the_results": {"notes": ["In 10²¹ V/m², Vzz comes out as +9.08 (asymmetry 0.00) at U. That isn't given as a value, since the f shell may be partly filled, and this calculation can't be relied on for which of its orbitals are filled.", "By Löwdin's projections, S's p orbital along the axis of Vzz holds 1.54 electrons, and the two across it 1.47 each on average. These counts move charge from anions to cations, so they compare only between sites with like neighbours, and to about 0.03 electron. In our tests an imbalance of under 0.2 electron followed the gradient poorly."]}, "run_times": {"this_property": ["r²SCAN+rVV10 single point with electric field gradients (18 atoms, 75 k-points, spin-polarised): 60 s on 16 vCPUs (Intel Xeon).", "r²SCAN+rVV10 single point (18 atoms, 75 k-points, spin-polarised): 79 s on 16 vCPUs (Intel Xeon).", "Together these used 37 vCPU-minutes."]}}